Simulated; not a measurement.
{"formula": "Ca6Ge2NF", "space_group": "Fm-3m", "property": "band gap", "method": {"name": "HSE06, without phonons or spin–orbit coupling, but for the values that name the coupling", "program": "dft"}, "structure": {"cell": {"a": 9.545}, "sites": [["Ca", "24e", 0.2424, 0, 0], ["Ge", "8c", 0.25, 0.25, 0.25], ["N", "4a", 0, 0, 0], ["F", "4b", 0.5, 0.5, 0.5]], "relaxed_in": "r²SCAN", "starting_structure": "a calculated one from the Alexandria database"}, "values": {"band_gap_eV": 0.69, "gap_type": "direct", "valence_top_at": "Γ", "conduction_bottom_at": "Γ", "least_direct_gap_eV": 0.69, "band_gap_with_spin_orbit_eV": 0.65}, "ground_state": {"method": "r²SCAN", "program": "dft", "energy_above_hull_meV_per_atom": 0, "band_gap_eV": 0.44, "magnetic_order": "none"}, "notes_on_the_results": {"notes": ["The gap with spin–orbit coupling is HSE06's, less the 0.04 eV that the coupling takes from the gap in r²SCAN on this structure."], "on_the_method": {"known_error": "In our tests on 27 semiconductors to which it gave under 1 eV, HSE06 missed the measured gap by 0.2 eV on average."}}, "run_times": {"this_property": ["HSE06 single point (10 atoms, 4×4×4 k-mesh): 10 s on 16 vCPUs (AMD EPYC).", "r²SCAN+SOC single point with band energies (10 atoms, 4×4×4 k-mesh, with a search for the band edges over many further k-points): 7 s on 16 vCPUs (AMD EPYC).", "Together these used 4.5 vCPU-minutes.", "Of these, the runs added for a study of the band edges with spin–orbit coupling (methods run: r²SCAN+SOC) used 1.9 vCPU-minutes.", "A calculation may also rest on runs that weren't added for it."]}}